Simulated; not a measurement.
{"material": "Pm-3m SrHg(100) on P6₃/mmc MnAs(10-10)", "family": "joints between two conductors", "design": {"substrate": "MnAs", "film": "SrHg", "fit": 1}, "method": "One abrupt interface between two stoichiometric slabs in vacuum, at 0 K, with the film strained to the substrate. Indices are on the axes of each space group's standard setting. Each crystal was relaxed beforehand in r²SCAN+rVV10 in VASP. The learned potential PET-MAD ranked its faces and endings, and with D3 chose the arrangement, and but for magnetic metals and some other magnets set the film's thinning and inner displacements and each slab's far face, which DFT holds as they are. r²SCAN+rVV10 in our DFT code (PAW, 480 eV, dipole correction) relaxed up to 6 Å on each side of the interface, and the same atoms of each slab alone, for up to three pairs of endings. The values are those of the pair with the highest work of separation less the cost of its two cuts, which is the potential's less what the bare slabs gain in DFT.", "check_against_measurements": {"summary": "The works were compared with published values for 30 pairs. The 6 pairs of solid elements, whose values rest on estimated surface energies, were 0.27 J/m² off (root mean square), but the 24 of a metal on a carbide, nitride or boride, mostly measured as liquid drops and then raised by 28% (the median by which the solid metals' calculated surface energies exceed their liquids' measured surface tensions), were 1.3 J/m² too high on average, and their differences hardly beat predicting none (1.15 against 1.26 J/m²). The work functions of 41 faces, nearly all of elements, were 0.31 eV off, and 0.11 eV too low on average. Works between other compounds, and the distance, are unchecked. About a fifth of the library was added after this comparison: most of its magnets, ordered alloys and semimetals, every crystal of over 24 atoms, and those with Pr, Nd or a noble gas.", "properties": {"work of separation": {"bar": "missed, with an error in a change of 1.18 J/m², against a bar of 0.45 and 1.44 for predicting no change", "least_change_taken_as_resolved": "1.45 J/m²"}, "contact potential": {"bar": "missed, with an error in a change of 0.41 eV, against a bar of 0.30 and 0.82 for predicting no change", "least_change_taken_as_resolved": "0.45 eV"}}}, "warnings": ["r²SCAN often makes a magnetic metal's moments too large, as it may MnAs's.", "Nothing tests how far the two crystals would react in time, or whether this interface could be grown. Other faces, endings or oxygen contents can give very different values."], "substrate": {"formula": "MnAs", "space_group": "P6_3/mmc", "lattice_lengths_A": [3.736, 3.736, 5.686], "face": "(10-10)", "cells_in_the_ending": 1, "outer_planes_before_relaxing": "As, Mn₂ at 1.1 Å, As at 2.2 Å", "on_the_relaxed_bare_face": "each element's outermost atom lies at a depth of 0.0 Å for As and 1.1 Å for Mn", "bare_work_function_eV": 4.9}, "film": {"formula": "SrHg", "space_group": "Pm-3m", "lattice_lengths_A": [3.949, 3.949, 3.949], "face": "(100)", "cells_in_the_ending": 1, "outer_planes_before_relaxing": "Sr, Hg at 2.0 Å", "on_the_relaxed_bare_face": "each element's outermost atom lies at a depth of 0.0 Å for Sr and 1.8 Å for Hg", "note": "The lattice lengths are the unstrained crystal's, and the bare levels the strained film's.", "bare_work_function_eV": 3.0}, "fit": "4 cells of SrHg(100) on 3 of MnAs(10-10), with [011] along [0001], in 63.7 Å² and 72 atoms; the film is strained by +1.8% and +0.4% in the plane and −0.8% along its normal", "values": {"work_of_separation_J_per_m2": 1.6, "shortest_distance_across_A": 2.88, "contact_potential_eV": -1.9}, "standard_errors": {}, "definitions": {"work_of_separation_J_per_m2": "The energy to part the interface into two relaxed slabs, with the film still strained.", "shortest_distance_across_A": "The shortest distance between an atom of the substrate and one of the film.", "contact_potential_eV": "The film's work function less the substrate's, on the bare faces that join."}, "search": ["the learned potential PET-MAD, with D3's dispersion, relaxed 32 placings of 2 pairs of endings, and has a work of separation of 1.84 J/m² for this one", "MnAs ends, before relaxing and in one cell of its face, in As, Mn₂ at 1.1 Å, As at 2.2 Å", "SrHg ends, before relaxing and in one cell of its face, in Sr, Hg at 2.0 Å", "the potential has no spin, and was given V in place of Mn", "in the search, magnetic MnAs kept its bulk's structure throughout"], "other_endings": ["in the same DFT with SrHg ending in Hg, Sr at 2.0 Å, which ranks 0.14 J/m² behind: contact potential −1.02 eV and work of separation 1.47 J/m², with a bare work function of 3.88 eV for SrHg and Hg–As nearest across (its joined cell's furthest atom, of Hg, moved 0.65 Å)"], "bonding": "shortest distance across 2.88 Å (Sr–As, the film's atom first); contacts within 1.17 times their covalent radii and 0.7 Å of both atoms' shortest: Sr–As 12.6 per nm² at 2.88–3.59 Å, Sr–Mn 9.4 per nm² at 3.35–3.71 Å", "magnetism": ["bulk MnAs is ferromagnetic, with 3.8 µB on Mn and 3.6 µB for each formula unit, which came lowest from 6 collinear starts in VASP's r²SCAN before it was relaxed, by 61 meV for each magnetic atom; longer and non-collinear orders weren't tried, and the real crystal's may differ", "in our DFT code's spheres, which differ from VASP's, its magnetic atoms nearest the interface have 3.5 to 3.9 µB on Mn, against 3.8 µB on Mn at the bare face; inside the slab they have 3.7 µB on Mn", "with spins started as in the bulk, the joined cell has 88.9 µB, and its parts 88.9"], "moments_of_the_structures_atoms_bohr_magnetons": [-0.24, 3.88, 3.88, -0.16, -0.18, 3.68, 3.68, -0.18, -0.17, 3.71, 3.71, -0.16, -0.16, 3.84, 3.84, -0.07, -0.24, 3.87, 3.87, -0.17, -0.18, 3.68, 3.68, -0.17, -0.17, 3.61, 3.61, -0.15, -0.16, 3.9, 3.9, -0.1, -0.25, 3.87, 3.87, -0.17, -0.19, 3.67, 3.67, -0.17, -0.17, 3.61, 3.61, -0.16, -0.17, 3.46, 3.46, -0.11, 0.01, 0.01, 0.03, 0.01, 0.02, 0.01, 0.01, 0.01, 0.02, 0.01, 0.01, 0.01, -0.01, 0.0, -0.02, 0.01, -0.0, -0.02, 0.01, 0.01, 0.03, 0.02, 0.03, -0.0], "structure": {"cell_A": [[0.0, 5.686, 0.0], [-11.208, 0.0, 0.0], [0.0, 0.0, 38.4]], "symbols": "As Mn Mn As As Mn Mn As As Mn Mn As As Mn Mn As As Mn Mn As As Mn Mn As As Mn Mn As As Mn Mn As As Mn Mn As As Mn Mn As As Mn Mn As As Mn Mn As Hg Sr Hg Sr Hg Sr Hg Sr Hg Sr Hg Sr Hg Sr Hg Sr Hg Sr Hg Sr Hg Sr Hg Sr", "substrate_atoms": 48, "positions_from_the_learned_potential_A": [[-7.47, 1.42, 7.31], [-5.6, 0.0, 8.39], [-5.6, 2.84, 8.39], [-3.74, 4.26, 9.47], [-5.6, 1.42, 10.55], [-7.47, 0.0, 11.63], [-7.47, 2.84, 11.63], [-5.6, 4.26, 12.7], [-7.47, 1.42, 13.78], [-5.6, 0.0, 14.86], [-5.6, 2.84, 14.86], [-3.74, 4.26, 15.94], [-5.6, 1.42, 17.02], [-7.47, 0.0, 18.1], [-7.47, 2.84, 18.1], [-5.6, 4.26, 19.17], [-3.74, 1.42, 7.31], [-1.87, 0.0, 8.39], [-1.87, 2.84, 8.39], [-0.0, 4.26, 9.47], [-1.87, 1.42, 10.55], [-3.74, 0.0, 11.63], [-3.74, 2.84, 11.63], [-1.87, 4.26, 12.7], [-3.74, 1.42, 13.78], [-1.87, 0.0, 14.86], [-1.87, 2.84, 14.86], [-0.0, 4.26, 15.94], [-1.87, 1.42, 17.02], [-3.74, 0.0, 18.1], [-3.74, 2.84, 18.1], [-1.87, 4.26, 19.17], [-11.21, 1.42, 7.31], [-9.34, 0.0, 8.39], [-9.34, 2.84, 8.39], [-7.47, 4.26, 9.47], [-9.34, 1.42, 10.55], [-11.21, 0.0, 11.63], [-11.21, 2.84, 11.63], [-9.34, 4.26, 12.7], [-11.21, 1.42, 13.78], [-9.34, 0.0, 14.86], [-9.34, 2.84, 14.86], [-7.47, 4.26, 15.94], [-9.34, 1.42, 17.02], [0.0, 0.0, 18.1], [0.0, 2.84, 18.1], [-9.34, 4.26, 19.17], [-3.47, 1.38, 31.09], [-3.46, 4.23, 29.25], [-3.46, 1.39, 27.32], [-3.42, 4.23, 25.43], [-3.51, 1.4, 23.37], [-3.62, 4.25, 21.62], [-9.07, 1.38, 31.09], [-9.07, 4.23, 29.25], [-9.07, 1.39, 27.32], [-9.1, 4.23, 25.53], [-9.08, 1.4, 23.54], [-8.89, 4.25, 21.95], [-6.27, 4.22, 31.09], [-6.27, 1.38, 29.25], [-6.27, 4.23, 27.32], [-6.26, 1.38, 25.29], [-6.19, 4.21, 23.65], [-5.99, 1.42, 20.76], [-0.67, 4.22, 31.09], [-0.66, 1.38, 29.25], [-0.66, 4.23, 27.32], [-0.69, 1.39, 25.24], [-0.69, 4.23, 23.4], [-0.98, 1.41, 20.93]], "relaxed_positions_A": [[-7.47, 1.42, 7.31], [-5.6, 0.0, 8.39], [-5.6, 2.84, 8.39], [-3.74, 4.26, 9.47], [-5.6, 1.42, 10.55], [-7.47, 0.0, 11.63], [-7.47, 2.84, 11.63], [-5.6, 4.26, 12.7], [-7.47, 1.42, 13.78], [-5.6, 0.01, 14.92], [-5.6, 2.83, 14.92], [-3.74, 4.26, 15.95], [-5.61, 1.42, 17.16], [-7.52, -0.02, 18.12], [-7.52, 2.87, 18.12], [-5.66, 4.27, 19.47], [-3.74, 1.42, 7.31], [-1.87, 0.0, 8.39], [-1.87, 2.84, 8.39], [0.0, 4.26, 9.47], [-1.87, 1.42, 10.55], [-3.74, 0.0, 11.63], [-3.74, 2.84, 11.63], [-1.87, 4.26, 12.7], [-3.74, 1.42, 13.78], [-1.9, 0.01, 14.85], [-1.9, 2.83, 14.85], [-0.0, 4.26, 15.74], [-1.89, 1.42, 17.02], [-3.7, -0.02, 18.15], [-3.7, 2.87, 18.15], [-1.65, 4.27, 19.1], [-11.21, 1.42, 7.31], [-9.34, 0.0, 8.39], [-9.34, 2.84, 8.39], [-7.47, 4.26, 9.47], [-9.34, 1.42, 10.55], [-11.21, 0.0, 11.63], [-11.21, 2.84, 11.63], [-9.34, 4.26, 12.7], [-11.21, 1.42, 13.78], [-9.31, 0.01, 14.84], [-9.31, 2.83, 14.84], [-7.48, 4.26, 15.93], [-9.33, 1.42, 17.01], [-0.0, -0.01, 17.8], [-0.0, 2.85, 17.8], [-9.55, 4.26, 19.01], [-2.96, 1.39, 30.94], [-2.96, 4.24, 29.1], [-2.96, 1.4, 27.17], [-2.89, 4.25, 25.27], [-2.99, 1.42, 23.25], [-3.22, 4.27, 21.55], [-8.57, 1.39, 30.94], [-8.56, 4.24, 29.1], [-8.56, 1.4, 27.17], [-8.61, 4.25, 25.27], [-8.55, 1.43, 23.2], [-8.2, 4.27, 21.56], [-5.76, 4.23, 30.94], [-5.76, 1.39, 29.1], [-5.76, 4.24, 27.17], [-5.77, 1.39, 25.15], [-5.72, 4.23, 23.59], [-5.69, 1.42, 20.93], [-0.16, 4.23, 30.94], [-0.16, 1.39, 29.1], [-0.16, 4.24, 27.17], [-0.15, 1.4, 25.04], [-0.11, 4.23, 23.17], [-0.28, 1.42, 20.81]], "largest_force_eV_per_A": 0.074}, "run_times": ["structure search with the learned potential PET-MAD and D3 (72 atoms): 148 s on 16 vCPUs (AMD EPYC).", "r²SCAN+rVV10 relaxation of a slab in our DFT code, 3 runs (48 to 72 atoms): 119 to 3,906 s each on 16 vCPUs (AMD EPYC, Intel Xeon).", "r²SCAN+rVV10 single point of a slab in our DFT code (72 atoms): 469 s on 60 vCPUs (Intel Xeon).", "r²SCAN+rVV10 single point of a slab in our DFT code (48 atoms): 79 s on 16 vCPUs (AMD EPYC).", "r²SCAN+rVV10 relaxation of a slab in our DFT code, 4 runs (24 to 72 atoms): 68 to 4,392 s each on 16 vCPUs (AMD EPYC).", "r²SCAN+rVV10 single point of a slab in our DFT code, 3 runs (24 to 72 atoms): 59 to 3,484 s each on 16 vCPUs (AMD EPYC)."]}